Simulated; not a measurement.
{"formula": "LaCu6In6", "space_group": "Immm", "property": "optical response and colour of a metal", "method": {"name": "r²SCAN", "program": "dft", "known_error": "In our tests on 21 metals, its reflectance near 633 nm missed the measured one by 4 percentage points in the median, but by 19 to 28 in copper, TiN and AuAl₂, and in an earlier test by 38 in VN."}, "notes": ["The spectrum is that of independent particles, without local fields or spin–orbit coupling. The free electrons' damping isn't calculated, but taken as 0.1 eV. The transitions between bands are smeared by 0.1 eV, and their lifetimes, which would smooth peaks and dips, are left out.", "A reflectance is a flat surface's at normal incidence, and the colour is that of its mirror reflection in daylight. They and ε are means over polarisations. The film is free-standing and has that mean ε, and the sunlight is AM1.5G. The sphere is far smaller than the wavelength, and a value for a range is a mean over photon energy.", "r²SCAN puts the filled d bands of Cu too high, so any transitions from them begin too low, in a true metal by some tenths of an eV. r²SCAN misplaces the f levels of La, so the transitions from or to them are unreliable.", "The lowest plasmon is taken as the first energy at which ε₁ rises through zero with an ε₂ under 2, or under 5 if that zero is sharp. The strongest peak of energy loss can lie far higher. Over 8 eV ε₁ often grazes zero, so the plasmon can be many eV wide, and another zero could have counted. Its energy hasn't been tested against measurement."], "structure": {"cell": {"a": 5.442, "b": 9.217, "c": 9.327}, "sites": [["La", "2a", 0, 0, 0], ["Cu", "4h", 0, 0.2646, 0.5], ["Cu", "8k", 0.25, 0.25, 0.25], ["In", "4g", 0, 0.3402, 0], ["In", "4i", 0, 0, 0.3456], ["In", "4j", 0.5, 0, 0.1906]], "relaxed_in": "r²SCAN", "starting_structure": "a calculated one from the Alexandria database"}, "values": {"unscreened_plasma_energy_of_free_electrons_eV": 5.1, "least_unscreened_plasma_energy_over_polarisations_eV": 4.68, "polarisation_of_plasmon_and_onset": "along a", "lowest_plasmon_eV": 12.37, "interband_onset_eV": null, "reflectance_percent": {"450 nm": 58, "550 nm": 68, "633 nm": 67, "650 nm": 66}, "permittivity_at_633_nm": {"ε1": -9.7, "ε2": 32}, "interband_ε2": {"0.5 eV": 62, "0.75 eV": 44, "1 eV": 36, "1.25 eV": 32, "1.5 eV": 31, "2 eV": 30, "3 eV": 15, "5 eV": 6.2}, "plasmonic_quality_−ε1/ε2_at_633_nm": 0.31, "colour_CIELAB": {"L*": 85, "a*": -2, "b*": 7, "C*": 7}, "sunlight_absorbed_by_an_opaque_piece_percent": 34, "daylight_through_a_10_nm_film_percent": 17, "width_of_hyperbolic_range_eV": 0.0, "absorption_of_a_small_sphere_in_water_um2_per_um3": {"400 to 700 nm": 14, "700 to 1350 nm": 4.1}, "mean_interband_ε2_from_800_to_2500_nm": 39}, "ground_state": {"method": "r²SCAN", "program": "dft", "energy_above_hull_meV_per_atom": 20, "magnetic_order": "none"}, "notes_on_the_results": {"notes": ["The free electrons' plasma energy is 5.10 eV (5.8 along a, 4.7 along b and 4.7 along c). The plasmon is given for light polarised along a, where the crystal conducts best. With the transitions between bands, the lowest plasmon lies at 12.37 eV, where that polarisation's ε₁ rises through zero and ε₂, with the free electrons' part, is 0.65.", "For light polarised along a, the ε₂ of the transitions between bands is already over 1 at 0.3 eV, the lowest energy that is looked at, so no onset is given. A clear window, in which it stays under 1 just above the plasmon, is looked for only where the plasmon lies under 5 eV.", "The absorption of a small sphere of it in water has no strong, clear peak between 0.5 and 5 eV, but rises to 78 μm² per μm³ by 5 eV. The sphere's plasmon needs ε₁ near −3.5 and a small ε₂.", "From 1.02 eV to 1.80 eV, ε₁ is negative for one polarisation and positive for another. But to count as hyperbolic it has to be larger in size than ε₂ in both, and no such range is 0.05 eV wide. Within that stretch it comes nearest at 1.40 eV, where ε is −9.9 + 26i along a, 8.4 + 34i along b and −6.3 + 32i along c."]}, "run_times": {"this_property": ["r²SCAN single point with independent-particle optics (13 atoms, 256 k-points, 128-point k-mesh for the optics, 185 bands, k·p interpolation between the k-points): 3.4 min on 4 vCPUs (AMD EPYC)."]}}